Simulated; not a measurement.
{"formula": "Y3Mg3PdCu2", "space_group": "P-62m", "property": "phonon-limited electrical resistivity", "method": {"name": "Harmonic phonons and their coupling to the electrons by linear response in r²SCAN, without spin–orbit coupling, and then the Boltzmann equation, whose result our own script scales to the converged plasma energy", "program": "dft", "known_error": "In our tests it gave 0.35 to 1.6 times the measured resistivities of 37 compounds, and typically 0.85 times."}, "notes": ["The mesh of phonons stands for a supercell 12 Å wide. The electrons' smearing of 0.4 eV, with which the phonons were calculated, can hide a weak charge-density wave. For the sums over the Fermi surface, the phonons and their coupling were interpolated onto a much denser mesh.", "The resistivity that is given without an axis is the inverse of the conductivity's mean over directions, the mean free path is a mean too, and the plasma energy a root mean square.", "Spin fluctuations are left out, and if they are strong here they would add to the resistivity.", "In our tests on 20 superconductors, λ in r²SCAN was typically 1.5 times the value inferred from experiment."], "caution": "Some of these results are doubtful; see the notes after them.", "structure": {"cell": {"a": 7.428, "c": 4.053}, "sites": [["Y", "3f", 0.4135, 0, 0], ["Mg", "3g", 0.7571, 0, 0.5], ["Pd", "1a", 0, 0, 0], ["Cu", "2d", "1/3", "2/3", 0.5]], "relaxed_in": "r²SCAN", "starting_structure": "a calculated one from the Open Quantum Materials Database"}, "values": {"resistivity_300K_microohm_cm": 49, "resistivity_by_axis_300K_microohm_cm": {"a": 66, "c": 33}, "resistivity_rise_300K_percent_per_K": 0.35, "resistivity_77K_microohm_cm": 9.5, "resistivity_of_8nm_wire_along_best_of_three_axes_300K_microohm_cm": 39, "current_weighted_mean_free_path_300K_nm": 3.5, "drude_lifetime_300K_fs": 7.3, "electronic_thermal_conductivity_by_wiedemann_franz_300K_W_per_m_K": 15, "plasma_energy_eV": 3.7, "plasma_energy_by_axis_eV": {"a": 3.1, "c": 4.6}, "root_mean_square_fermi_speed_1e6_m_per_s": 0.35, "states_of_both_spins_at_fermi_level_per_eV_per_atom": 0.92, "electron_phonon_coupling_lambda": 0.55, "transport_electron_phonon_coupling": 0.55, "phonon_energy_below_which_half_of_the_transport_coupling_lies_meV": 12, "phonon_energy_below_which_half_of_the_resistivity_at_77K_lies_meV": 11}, "ground_state": {"method": "r²SCAN", "program": "dft", "energy_above_hull_meV_per_atom": 18, "magnetic_order": "none"}, "notes_on_the_results": {"notes": ["In μΩ cm, the resistivity is 1207 times the transport coupling, λ_tr, over the square of the plasma energy in eV, times 0.97 for how fully 300 K excites the phonons, and times 1.03 for the rest: the current favours the states that scatter least, and the bands change within kT of the Fermi level. The rise with temperature and the value at 77 K are by Ziman's formula, which at 77 K lay 10 to 80% above the full Boltzmann equation in our tests.", "The wire is a square one along c, the best of three directions at right angles, whose walls scatter every electron diffusely. Wires in other directions may differ: in our two tests on cubic metals, they gave up to 7% more in NiAl, and about twice as much in ReO₃.", "The mean free path isn't scaled to the converged plasma energy, and its convergence with the mesh for the Fermi surface wasn't checked. With an eighth of the points on the mesh for the Fermi surface, the resistivity comes out within 1%, and the wire's differs by under 1%. The full mesh's density of states is within 3% of the converged one. The phonons' own mesh wasn't refined. At q = (0, 0, 0.5) and q = (0.5, 0, 0.5) in the reciprocal axes of the cell that is given, where a distortion would double the primitive cell, the phonons are merely interpolated, so an instability there could be missed."]}, "run_times": {"this_property": ["r²SCAN single point, 2 runs (9 atoms): 6 s (54 k-points) and 16 s (588 k-points) on 4 vCPUs (Intel Xeon).", "r²SCAN relaxation (9 atoms, 225 k-points, 2 steps): 10 s on 4 vCPUs (Intel Xeon).", "r²SCAN DFPT electron–phonon coupling with its ground state, Boltzmann resistivity and Eliashberg equations (9 atoms, 324 k-points, 12-point q-mesh, 6,144-point fine k- and q-mesh): 13 min on 60 vCPUs (AMD EPYC).", "Together these used 13 vCPU-hours."]}}